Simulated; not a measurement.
{"formula": "C13H10N4O", "space_group": "P-1", "property": "Bader charges", "method": {"name": "r²SCAN+rVV10, with Bader's analysis of the density", "program": "our DFT code", "known_error": "In our tests on over 100 crystals, our DFT code's and VASP's mean charges of an element differed by 0.01 e in the median, and by about 0.3 e at most, in perchlorates, where our DFT code's match a calculation with all the electrons."}, "notes": ["Sites are numbered by element in the order of the structure's list, and are given only where an element's atoms differ by 0.05 e or more.", "A Bader charge is not an oxidation state: in a salt it's usually smaller, and in an alloy it also counts how the atoms share the space.", "Our own script averages the atoms' charges, and gives any maximum of the density on a bond between two like atoms of a non-metal or metalloid to those atoms.", "The remaining notes are on the crystal's structure and ground state.", "In a crystal of molecules, the gap in r²SCAN+rVV10 was typically 35 to 45% narrower than by G₀W₀ in our tests."], "values": {"mean_charges_e": {"C": 0.43, "H": 0.07, "O": -1.2, "N": -1.29}, "charges_of_unlike_sites_e": {"C1": 1.04, "C2": 0.0, "C3": 0.4, "C4": -0.03, "C5": 0.45, "C6": 1.61, "C7": 0.01, "C8": 0.56, "C9": 0.96, "C10": 0.05, "C11": 0.01, "C12": -0.01, "C13": 0.57, "H1": 0.02, "H2": 0.06, "H3": 0.11, "H4": 0.05, "H5": 0.14, "H6": 0.03, "H7": 0.06, "H8": 0.04, "H9": 0.12, "H10": 0.1}, "mean_basin_volumes_Å3": {"C": 8.9, "H": 6.0, "O": 18.9, "N": 15.8}}, "structure": {"cell": {"a": 6.817, "b": 8.014, "c": 9.645, "alpha": 86.42, "beta": 78.78, "gamma": 90.27}, "sites": [["C", "2i", 0.0513, 0.3404, 0.2118], ["C", "2i", 0.0555, 0.2742, 0.3553], ["C", "2i", 0.0983, 0.7011, 0.5303], ["C", "2i", 0.1303, 0.5569, 0.8026], ["C", "2i", 0.1464, 0.1583, 0.5501], ["C", "2i", 0.1595, 0.7836, 0.2717], ["C", "2i", 0.2083, 0.1852, 0.4059], ["C", "2i", 0.2217, 0.9198, 0.0562], ["C", "2i", 0.263, 0.092, 0.6445], ["C", "2i", 0.2895, 0.6194, 0.5423], ["C", "2i", 0.317, 0.6172, 0.6962], ["C", "2i", 0.3791, 0.8137, 0.0138], ["C", "2i", 0.4127, 0.6895, 0.1124], ["H", "2i", 0.094, 0.4265, 0.7871], ["H", "2i", 0.1519, 0.558, 0.9117], ["H", "2i", 0.1851, 0.02, 0.985], ["H", "2i", 0.288, 0.4923, 0.5061], ["H", "2i", 0.3483, 0.1452, 0.3455], ["H", "2i", 0.352, 0.7446, 0.7188], ["H", "2i", 0.4144, 0.6844, 0.4709], ["H", "2i", 0.4451, 0.5403, 0.7083], ["H", "2i", 0.473, 0.8277, 0.9098], ["H", "2i", 0.4672, 0.3983, 0.9138], ["O", "2i", 0.1869, 0.3184, 0.1114], ["N", "2i", 0.0432, 0.7711, 0.4106], ["N", "2i", 0.1106, 0.9063, 0.1868], ["N", "2i", 0.301, 0.6713, 0.2427], ["N", "2i", 0.3792, 0.0421, 0.7096]], "relaxed_in": "r²SCAN+rVV10", "starting_structure": "a measured one from the Crystallography Open Database"}, "ground_state": {"method": "r²SCAN+rVV10", "program": "our DFT code", "energy_above_hull_meV_per_atom": 247, "magnetic_order": "none"}, "notes_on_the_results": {"notes": ["The remaining notes are on the crystal's structure and ground state.", "Its volume ends 5% smaller than in the measured structure from which it began. The calculation leaves out thermal and zero-point expansion."]}, "run_times": {"this_property": ["Our DFT code, r²SCAN+rVV10 single point with Bader charges (56 atoms, 72 k-points): 63 s on 16 vCPUs (Intel Xeon)."]}}